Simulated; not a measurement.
{"material": "amorphous SiO₂/largely crystalline HfO₂ with an oxide layer of 75% Ga and 25% Nb", "family": "dipole layers between amorphous silica and largely crystalline hafnia", "design": {"dopant": "Nb", "codopant": "Ga", "share": 75}, "added_cations_1e14_per_cm2": {"Ga": 5.44, "Nb": 1.81}, "method": "Learned potentials made this structure. NEP89 quenched the two films, and PET-MAD relaxed them, and then, with every mass set to 25 u, melted the middle of the stack at 5000 K, held it at 3200 K for 4.5 ps, cooled it to 1400 K in 9 ps and then to 100 K, and relaxed it. r²SCAN at 500 eV (PAW, Γ point, dipole correction) then relaxed it for up to 12 steps, towards 0.12 eV/Å. Atoms tagged 0 stayed where the potentials put them, and those tagged 2 moved as one body. The undoped stacks' and crystalline oxides' values were calculated beforehand in the DFT code, with the same PAW files. A threshold shift is the vacuum step of a blank, which is the same stack with a layer of HfO₂, less this stack's.", "check_against_measurements": "This method missed its check: for six elements, differences between mean shifts were 0.32 V off, where 0.25 was allowed and predicting no change gives 0.44. That supports a large change's direction, and not its size. The other quantities are unchecked. No measured shift was compared for Ga. No measured shift was compared for Nb.", "limits": "There is no silicon channel, gate metal or fixed charge, and the layer was put at the interface by hand. The potentials have no explicit long-range electrostatics. PET-MAD's energies favour large dipoles more than r²SCAN's do, so it probably exaggerates differences between layers. The slab's free faces can set its gap. The melt's height is fixed by an assumed volume for each oxide, which the added thickness mostly repeats.", "note": "This is one small glass. Its step scatters from glass to glass by 0.6 to 1.2 V, depending on the layer, so only the mean of many is a prediction. A state's shares are as the DFT code divides it among the atoms, and another division would give other shares.", "zero_of_the_shifts": "The blank only adds HfO₂ to HfO₂, which should shift nothing, yet its vacuum step lies 0.26 ± 0.05 V from that of the stack with no layer, for an unknown cause. So the zero of these shifts is unsure by about that much, and those from the blank were mostly more negative than the measured ones.", "threshold_shift_of_all_cells_V": {"mean": 0.107, "standard_error": 0.062, "cells": 126, "mean_from_the_stack_with_no_layer": 0.369}, "r2SCAN": {"vacuum_step_hafnia_less_silica_eV": -1.829, "slab_gap_eV": 4.07, "highest_filled_state_shares": {"O": 0.95, "Si": 0.0, "Hf": 0.01, "Nb": 0.0, "Ga": 0.04}, "lowest_empty_state_shares": {"O": 0.34, "Si": 0.01, "Hf": 0.17, "Nb": 0.46, "Ga": 0.02}, "threshold_shift_V": -0.067, "largest_force_left_eV_per_angstrom": 0.105, "dopants": {"Ga": {"effective_coordination_number": 3.7, "oxygen_bond_angstrom": 1.835, "share_of_its_oxygens_on_Si": 0.59, "share_of_its_oxygens_on_Hf": 0.27}, "Nb": {"effective_coordination_number": 4.3, "oxygen_bond_angstrom": 1.897, "share_of_its_oxygens_on_Si": 0.33, "share_of_its_oxygens_on_Hf": 0.33}}, "Si_O_Si_bridges": 41, "oxygens_on_one_Si": 15, "O_O_bonds": 0}, "structure_from_the_learned_potentials": {"cell_angstrom": [10.5, 10.5, 29.0], "elements": "O O O O Si Si O Si Si Si Si O O Si O O O O Si O O O Si O O O Si Si O Si Si Si Si O O O O Si O O O Si O Si O O O O Si O O O O O O Si Si O Si O O O O O Si O O O O Si O O Hf O O O O O O O O O O O O O O Hf O Hf O Hf O O Hf O O O O O Hf Hf O Hf O O O O O Hf O Hf Hf Hf O Hf O Hf O Hf O O O O O O Hf Hf Hf O Hf O O O Hf Hf Hf O O O O Hf Hf O Nb O O O Ga O Ga Nb O O O O O O O O O Ga O Ga Ga Ga", "tags": "1110011010111111010010010010010001010111011110111000001101001110101001011121111211222112221122121211212122222221122212121212111222121121211211121111111111111111111111", "positions_angstrom": [[1.673, 2.64, 9.827], [1.076, 7.304, 11.188], [2.613, 6.339, 13.186], [1.158, 9.436, 7.367], [10.282, 9.322, 8.173], [7.63, 6.573, 12.104], [2.812, 0.339, 10.607], [3.871, 9.848, 6.681], [2.181, 5.987, 14.794], [7.702, 5.45, 6.632], [4.054, 0.144, 9.596], [3.694, 6.805, 10.774], [1.777, 4.85, 11.27], [2.648, 9.025, 14.97], [5.352, 10.133, 10.453], [10.045, 0.904, 13.626], [6.388, 6.367, 6.433], [0.548, 7.947, 17.778], [8.786, 3.986, 9.025], [4.925, 8.612, 6.511], [10.28, 4.523, 9.37], [4.45, 1.598, 9.002], [5.206, 7.167, 7.194], [8.321, 0.329, 11.41], [5.641, 7.363, 8.759], [8.546, 9.056, 5.593], [7.614, 7.213, 15.169], [4.771, 2.083, 7.489], [7.656, 3.997, 5.898], [1.297, 4.196, 9.788], [1.164, 9.407, 5.755], [3.706, 4.853, 8.089], [9.131, 0.048, 5.996], [4.814, 4.986, 9.31], [3.899, 6.18, 7.154], [8.051, 3.514, 10.373], [9.299, 10.493, 7.626], [8.5, 3.606, 11.949], [5.904, 0.09, 16.886], [7.27, 7.252, 13.546], [9.624, 7.906, 7.712], [10.204, 8.168, 11.103], [6.388, 10.269, 13.425], [9.758, 0.251, 12.153], [10.141, 9.176, 12.359], [0.422, 7.996, 5.347], [10.338, 9.092, 9.765], [6.298, 6.503, 11.156], [5.138, 6.433, 10.035], [3.931, 3.467, 7.257], [6.352, 2.299, 7.357], [4.395, 0.877, 6.446], [0.125, 0.099, 5.289], [2.744, 9.601, 5.496], [6.644, 2.787, 16.118], [1.773, 1.508, 11.021], [9.46, 7.758, 6.077], [1.843, 10.06, 14.018], [7.792, 2.586, 6.703], [8.871, 6.288, 5.856], [8.148, 5.106, 12.468], [10.087, 3.425, 12.021], [8.823, 7.299, 11.227], [8.246, 1.367, 5.714], [0.592, 0.386, 14.765], [8.867, 2.793, 7.914], [1.349, 4.54, 14.364], [2.251, 5.004, 8.788], [7.91, 5.144, 8.238], [2.352, 6.41, 11.611], [3.472, 9.816, 8.269], [0.302, 0.887, 11.106], [1.694, 2.539, 18.568], [10.325, 9.849, 15.747], [1.43, 9.524, 23.708], [5.822, 7.744, 18.041], [1.224, 5.745, 16.311], [8.365, 2.493, 19.992], [5.888, 4.326, 14.234], [6.672, 6.026, 23.711], [3.117, 9.633, 19.977], [3.042, 7.764, 18.208], [1.744, 7.774, 21.891], [9.488, 9.529, 23.658], [9.484, 6.033, 23.665], [5.61, 2.439, 19.236], [3.152, 6.042, 20.042], [5.525, 0.776, 23.279], [4.275, 4.284, 21.698], [8.117, 6.03, 22.189], [5.658, 9.72, 19.525], [4.53, 7.777, 19.575], [4.275, 0.777, 21.693], [7.0, 4.278, 21.895], [7.021, 6.065, 18.244], [6.999, 0.778, 21.895], [8.372, 6.02, 20.018], [4.231, 6.036, 23.656], [0.381, 2.581, 20.024], [1.698, 7.663, 15.037], [5.529, 4.278, 23.282], [4.448, 0.813, 19.595], [6.999, 7.778, 21.897], [4.408, 4.348, 19.544], [1.748, 0.776, 21.891], [9.527, 0.778, 21.705], [9.486, 2.528, 23.66], [6.674, 9.528, 23.711], [1.745, 4.28, 21.885], [2.863, 9.526, 22.175], [4.232, 9.529, 23.648], [9.65, 0.715, 19.602], [1.823, 9.579, 18.349], [0.282, 0.776, 23.286], [9.526, 4.28, 21.706], [5.524, 7.777, 23.283], [8.138, 4.268, 18.123], [0.283, 4.277, 23.286], [6.866, 6.07, 16.082], [0.28, 7.775, 23.289], [0.369, 9.432, 19.832], [1.429, 6.023, 23.709], [8.345, 9.482, 19.965], [1.429, 2.53, 23.702], [5.655, 5.995, 19.829], [8.376, 7.712, 18.025], [7.186, 2.486, 17.974], [2.865, 6.028, 22.178], [8.115, 9.528, 22.187], [4.232, 2.529, 23.647], [9.596, 4.214, 19.564], [6.673, 2.528, 23.706], [8.239, 0.745, 18.058], [5.495, 4.626, 17.762], [8.117, 2.528, 22.185], [9.686, 7.771, 19.557], [2.864, 2.529, 22.173], [9.16, 3.754, 15.124], [0.657, 0.793, 18.209], [9.527, 7.775, 21.705], [0.353, 5.968, 19.518], [1.87, 6.125, 18.248], [7.091, 9.387, 18.023], [4.274, 7.776, 21.695], [5.001, 4.446, 15.817], [7.656, 2.604, 12.886], [0.248, 3.763, 17.755], [4.335, 0.778, 14.861], [1.171, 3.645, 12.802], [9.222, 7.006, 15.307], [0.114, 4.247, 15.93], [5.576, 9.945, 15.052], [3.657, 5.782, 15.476], [2.818, 4.305, 18.26], [4.195, 8.633, 14.684], [3.185, 1.079, 17.981], [7.106, 8.677, 15.77], [2.216, 2.245, 12.389], [2.57, 9.75, 16.42], [3.776, 3.104, 16.007], [3.161, 2.538, 20.095], [7.498, 3.365, 14.554], [1.303, 1.655, 15.548], [3.089, 1.364, 16.025], [10.48, 8.061, 15.978], [6.598, 0.07, 11.67]]}, "structure_after_r2SCAN": {"cell_angstrom": [10.5, 10.5, 29.0], "elements": "O O O O Si Si O Si Si Si Si O O Si O O O O Si O O O Si O O O Si Si O Si Si Si Si O O O O Si O O O Si O Si O O O O Si O O O O O O Si Si O Si O O O O O Si O O O O Si O O Hf O O O O O O O O O O O O O O Hf O Hf O Hf O O Hf O O O O O Hf Hf O Hf O O O O O Hf O Hf Hf Hf O Hf O Hf O Hf O O O O O O Hf Hf Hf O Hf O O O Hf Hf Hf O O O O Hf Hf O Nb O O O Ga O Ga Nb O O O O O O O O O Ga O Ga Ga Ga", "tags": "1110011010111111010010010010010001010111011110111000001101001110101001011121111211222112221122121211212122222221122212121212111222121121211211121111111111111111111111", "positions_angstrom": [[1.668, 2.648, 9.822], [0.986, 7.339, 11.195], [2.58, 6.398, 13.103], [1.158, 9.436, 7.367], [10.282, 9.322, 8.173], [7.546, 6.618, 12.024], [2.818, 0.378, 10.623], [3.871, 9.848, 6.681], [1.976, 6.169, 14.656], [7.702, 5.45, 6.632], [4.031, 0.151, 9.582], [3.612, 6.833, 10.682], [1.707, 4.882, 11.244], [2.438, 9.205, 14.713], [5.327, 10.103, 10.404], [9.791, 1.008, 13.494], [6.388, 6.367, 6.433], [0.239, 8.152, 17.579], [8.786, 3.986, 9.025], [4.925, 8.612, 6.511], [10.273, 4.524, 9.36], [4.45, 1.598, 9.002], [5.206, 7.167, 7.194], [8.267, 0.439, 11.22], [5.641, 7.363, 8.759], [8.546, 9.056, 5.593], [7.362, 7.391, 15.015], [4.771, 2.083, 7.489], [7.656, 3.997, 5.898], [1.287, 4.199, 9.766], [1.164, 9.407, 5.755], [3.706, 4.853, 8.089], [9.131, 0.048, 5.996], [4.799, 4.977, 9.308], [3.899, 6.18, 7.154], [7.995, 3.558, 10.342], [9.299, 10.493, 7.626], [8.403, 3.661, 11.916], [5.557, 0.265, 16.64], [7.109, 7.388, 13.391], [9.624, 7.906, 7.712], [10.113, 8.194, 11.074], [6.311, 10.463, 13.292], [9.654, 0.304, 12.032], [9.955, 9.219, 12.312], [0.422, 7.996, 5.347], [10.317, 9.12, 9.76], [6.211, 6.477, 11.124], [5.078, 6.439, 10.001], [3.931, 3.467, 7.257], [6.352, 2.299, 7.357], [4.395, 0.877, 6.446], [0.125, 0.099, 5.289], [2.744, 9.601, 5.496], [6.344, 2.992, 15.934], [1.759, 1.528, 11.027], [9.46, 7.758, 6.077], [1.609, 10.248, 13.795], [7.792, 2.586, 6.703], [8.871, 6.288, 5.856], [8.094, 5.174, 12.446], [9.978, 3.421, 12.008], [8.738, 7.319, 11.136], [8.246, 1.367, 5.714], [0.378, 0.543, 14.604], [8.867, 2.793, 7.914], [1.108, 4.734, 14.247], [2.251, 5.004, 8.788], [7.91, 5.144, 8.238], [2.284, 6.446, 11.538], [3.472, 9.816, 8.269], [0.299, 0.879, 11.067], [1.348, 2.773, 18.274], [10.173, 9.986, 15.612], [1.048, 9.769, 23.454], [5.498, 7.968, 17.818], [0.89, 6.061, 16.099], [8.005, 2.755, 19.754], [5.602, 4.508, 14.024], [6.291, 6.27, 23.457], [2.727, 9.887, 19.719], [2.712, 7.989, 17.979], [1.363, 8.018, 21.638], [9.106, 9.773, 23.405], [9.102, 6.278, 23.412], [5.252, 2.656, 19.067], [2.785, 6.271, 19.806], [5.143, 1.021, 23.026], [3.893, 4.528, 21.444], [7.735, 6.274, 21.935], [5.286, 9.952, 19.278], [4.186, 8.022, 19.33], [3.893, 1.021, 21.44], [6.618, 4.523, 21.642], [6.687, 6.298, 18.05], [6.618, 1.022, 21.641], [8.007, 6.268, 19.786], [3.849, 6.281, 23.403], [0.027, 2.822, 19.742], [1.475, 7.85, 14.749], [5.147, 4.522, 23.029], [4.074, 1.037, 19.353], [6.617, 8.022, 21.644], [4.057, 4.557, 19.308], [1.366, 1.021, 21.637], [9.145, 1.022, 21.451], [9.105, 2.772, 23.406], [6.292, 9.772, 23.457], [1.363, 4.524, 21.632], [2.481, 9.77, 21.921], [3.85, 9.773, 23.394], [9.304, 0.961, 19.344], [1.472, 9.817, 18.061], [-0.1, 1.02, 23.032], [9.144, 4.524, 21.452], [5.142, 8.022, 23.03], [7.85, 4.524, 17.888], [-0.099, 4.521, 23.033], [6.562, 6.26, 15.896], [-0.102, 8.019, 23.036], [0.006, 9.689, 19.566], [1.047, 6.267, 23.456], [7.982, 9.723, 19.723], [1.048, 2.774, 23.449], [5.278, 6.225, 19.595], [8.046, 7.939, 17.799], [6.842, 2.774, 17.816], [2.483, 6.272, 21.924], [7.733, 9.772, 21.934], [3.85, 2.773, 23.394], [9.28, 4.471, 19.324], [6.292, 2.772, 23.453], [7.872, 1.007, 17.839], [5.245, 4.759, 17.586], [7.735, 2.772, 21.932], [9.344, 8.019, 19.32], [2.482, 2.774, 21.919], [8.857, 3.901, 14.959], [0.311, 1.034, 17.955], [9.145, 8.019, 21.451], [0.006, 6.211, 19.315], [1.542, 6.358, 18.059], [6.754, 9.616, 17.788], [3.892, 8.02, 21.442], [4.755, 4.634, 15.628], [7.435, 2.688, 12.764], [-0.06, 4.065, 17.514], [4.1, 0.964, 14.552], [1.063, 3.689, 12.765], [8.962, 7.13, 15.193], [-0.249, 4.596, 15.707], [5.327, 10.128, 14.807], [3.386, 5.984, 15.465], [2.506, 4.54, 18.005], [3.969, 8.807, 14.38], [2.856, 1.309, 17.716], [6.854, 8.864, 15.574], [2.138, 2.305, 12.392], [2.39, 9.909, 16.176], [3.536, 3.288, 15.782], [2.771, 2.764, 19.837], [7.2, 3.524, 14.372], [1.088, 1.826, 15.345], [2.886, 1.546, 15.762], [10.278, 8.179, 15.75], [6.558, 0.21, 11.545]]}, "run_times": ["melt and quench of 2 cells with the learned potential PET-MAD, 64 runs (166 atoms): 2,062 to 4,913 s each on 4 vCPUs (AMD EPYC, Intel Xeon).", "r²SCAN relaxation, 128 runs (166 atoms): 105 to 1,262 s each on 16 vCPUs (AMD EPYC, Intel Xeon).", "HSE06 single point, 4 runs (166 atoms): 441 to 734 s each on 16 vCPUs (AMD EPYC)."]}